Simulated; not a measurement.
{"what": "the Al 2p, Hf 4f and O 1s XPS lines at a defect", "defect": "a vacancy of O", "place": "1.0 Å into the amorphous Al₂O₃ from interface 2, amorphous HfO₂ over amorphous Al₂O₃", "stack": "amorphous HfO₂ on amorphous Al₂O₃", "series": ["XPS lines: the O vacancy in a stack of amorphous HfO₂ on amorphous Al₂O₃, by its depth at interface 2, amorphous HfO₂ over amorphous Al₂O₃"], "model": "The clean cell has 250 atoms and is 11.0 × 11.0 Å in the plane. It repeats 12 Å of amorphous HfO₂ and 11 Å of amorphous Al₂O₃, with no vacuum. The periodic stack has 12 Å of amorphous HfO₂ and 11 Å of amorphous Al₂O₃, with two abrupt interfaces and no hydrogen. Both glasses were melted and quenched together, with walls to keep their cations from mixing, on the learned potential NEP89, and then annealed on the learned potential PET-MAD, while a restraint kept the layers from polarising along the normal. This one was chosen from 8 that r²SCAN relaxed, by their energies, gaps, built-in fields and odd coordinations. r²SCAN aged it by keeping whichever of 210 local disturbances lowered it, and relaxed its atoms and its period at a fixed area. It is one model of many possible local structures.", "method": "XPS binding energies by ΔSCF in VASP 6.6.1, with plane waves to 420 eV and PAW potentials, in the screened hybrid HSE06, the meta-GGA r²SCAN and the GGA PBEsol, each self-consistent. A binding energy is the total energy with one core electron taken from one atom, less the ground state's, with the atoms held. The valence electrons relax about the hole. The hole is spherical and has no spin, and the other core electrons are frozen, so there are no multiplets, spin–orbit splittings, satellites or widths. The structures were relaxed beforehand in our DFT code's HSE06. The runs have the one k-point (¼, ¼, ¼). The electron leaves the cell, and the hole's periodic images are removed by this study's own solution of Komsa and Pasquarello's model, with the layers' calculated optical permittivities. That leaves a lone hole at its nearest interface, with the thick layer on each side going on for ever, and with any layer of under 8.5 Å between them as it is. No layer has free carriers. The defect has the lowest form that a search found near its site, from starts that were built by rule or proposed by learned potentials. It's named as it was built, and its bonds show what it became. Only a few of the added and near atoms have a hole. Most near ones were picked for a bond to an added atom or for the largest change of their potential in our DFT code, so they aren't typical. Each charge has the spin that a search for lower electronic states found in our DFT code, and keeps it with the hole. Of the charges that stayed at the defect, those given are up to three that HSE06 has lowest as the Fermi level crosses the gap of amorphous HfO₂, with the one at its top, and the neutral one of a bare O vacancy. None under −4 was tried, and those over +4 only for some impurities and added protons. The defect's own images are removed by that model too, with static permittivities, and its cell is lined up with the clean stack at the far atoms. The PAW files are Al_GW, Hf_sv_GW and O. VASP's warning from BRMIX comes once, as a charged cell's run starts from neutral atoms' densities, and is harmless there. Where mixing didn't settle, a run went on by direct minimisation, and any error from FEXCP is that first try's.", "known_errors": "Against measurements, this study's HSE06 values (r²SCAN's at metals) were off on average by 0.32 eV (28.4%) in 55 shifts of atoms at interfaces or defects (with the right sign in 50 of the 51 of 0.3 eV or more), 0.33 eV (12.1%) in 16 shifts between layers (with the right sign in 16 of the 16 of 0.3 eV or more) and 0.42 eV (42% of a typical shift of 1 eV) in 38 lines counted from another element's or from a metal's Fermi level. Our marks are 25% with nine right signs in ten for each of the first two groups, and 0.5 eV for the third. By those, the first misses. Without GeO₂'s values, whose miss led us to change Ge's PAW file, the first group was 0.29 eV (26.6%) off, and the first misses. 49 more measured values have no calculated one. A measured peak's assignment to a bonding is itself often inferred, and some were measured on another shell, as Ga's and Ge's 3d. Of the shifts in the first two groups, O's 12 were 0.50 eV (32.1%) off. As a test of the frozen core, HSE06's shifts between gas molecules were set against all-electron ΔSCF in PySCF: Al 2p was, on average over 2 shifts, 0.15 eV (12%) off; Hf 4f was, on average over 3 shifts, 0.29 eV (21%) too large; O 1s was, on average over 15 shifts, 0.02 eV (1%) off. In r²SCAN, a cell of twice the area moved six shifts in three clean stacks by up to 0.04 eV (4% of a shift of 1 eV), and a 4 × 4 mesh of k-points by up to 0.01. A shift between two layers includes this model's interface dipole. Its error can only be judged from the band offsets, which have the functional's own error too. In our DFT code's HSE06 its barrier for electrons from amorphous HfO₂ into amorphous Al₂O₃, as a mean over its interfaces, is 0.35 eV (126%) under the difference of their measured barriers on Si, and has the opposite sign, so which side's band edge is the higher is probably wrong here. Over this study's defects the size checks average 0.02, 0.03 and 0.07 eV at charges 0, ±1 and ±2 (about 9, 3 and 6% of the initial-state changes), though far-reaching forms have none. At ±3 and ±4, where few have one, the correction for the defect's images averages 0.4 eV (25%). No higher charge has one, so those are the least sure. ", "notes": ["With the defect in charge +2, 7 bonds beyond the defect's own atoms have formed or broken, so the changes include a rearrangement of the stack."], "conventions": "A shift is positive where the binding energy is higher, and counts from a layer's mean line in the clean stack: Al 2p and O 1s from that of the amorphous Al₂O₃ and Hf 4f and O 1s from that of the amorphous HfO₂. A mean line is that of the layer's regular inner atoms, with their mean initial state and the mean screening of up to three of them. A shift's initial-state part is that of the core's Kohn–Sham level in the ground state, and its final-state part is the rest, which comes from how the hole is screened. Where both layers have an element, each atom's shift counts from the layer in which it lies. No shift between the two layers is given, since this model's interface dipole is probably far from a real stack's. Each binding energy is calculated as a difference from the same line in a gas, and put on an absolute scale by the measured Al 2p at 79.33 eV in Al(C₅H₇O₂)₃ (as given in Schaaf, Lawrence Berkeley Laboratory preprint LBL-4176, 1975, on an old scale that is probably about 0.2 eV low) and O 1s at 539.9 eV in H₂O (as given in Huang, J. Chem. Theory Comput., 20, 7990, 2024). A shift uses no measured value. The valence edge of amorphous HfO₂ is its bulk's, at the layer's middle in the clean stack, in each functional's own bands, and a crystal's includes spin–orbit coupling. Its distance from this cell's last filled level is our DFT code's, with r²SCAN's for PBEsol. A measurement from the Fermi level is higher by that level's height over the edge. An IAO charge is an atom's charge in our DFT code's intrinsic atomic orbitals, in HSE06, without the hole. Atoms keep their numbers in the clean stack. A depth counts from the plane that divides two layers, which an interface's own atoms can lie on either side of. Interface 1 is amorphous HfO₂ under amorphous Al₂O₃. Interface 2 is amorphous HfO₂ over amorphous Al₂O₃. Added atoms follow the last. A change is an atom's binding energy with the defect, less its own in the clean stack. Places in Å count from the defect's centre, with z across the layers. In the model of the images the defect is three Gaussian charges of either sign, at that centre and 4 Å above and below it, which add up to its own and are fitted to the far atoms' levels. A size check is what a cell of twice the area, relaxed again, would add to a line's initial-state part, going by the potential at that atom in our DFT code's HSE06. The values don't include it.", "mean_lines_of_the_clean_stack": [{"line": "Hf 4f", "layer": "amorphous HfO₂", "inner_atoms": 21, "of_which_a_hole_counts_in_the_mean": 3, "shift_eV": "the zero", "Hf 4f binding energy from the valence edge of amorphous HfO₂, less that of gaseous HfF₄ from the vacuum, eV": {"HSE06": -11.55, "r²SCAN": -10.76, "PBEsol": -10.48}, "standard_deviation_of_their_initial_state_shifts_in_PBEsol_eV": 0.24, "slope_of_the_layer's_initial_state_shifts_along_z_in_PBEsol_eV_per_nm": 0.04, "part of the line that is screening by the other layers, in the continuum model, eV": 0.04}, {"line": "O 1s", "layer": "amorphous HfO₂", "inner_atoms": 39, "of_which_a_hole_counts_in_the_mean": 3, "shift_eV": "the zero", "O 1s binding energy from the valence edge of amorphous HfO₂, eV": {"HSE06": 527.45, "r²SCAN": 528.19, "PBEsol": 528.61}, "standard_deviation_of_their_initial_state_shifts_in_PBEsol_eV": 0.29, "slope_of_the_layer's_initial_state_shifts_along_z_in_PBEsol_eV_per_nm": 0.04, "part of the line that is screening by the other layers, in the continuum model, eV": 0.04}, {"line": "Al 2p", "layer": "amorphous Al₂O₃", "inner_atoms": 23, "of_which_a_hole_counts_in_the_mean": 3, "shift_eV": "the zero", "Al 2p binding energy on a scale that puts the mean O 1s line of the amorphous Al₂O₃ at 531 eV, eV": {"HSE06": 74.7, "r²SCAN": 74.63, "PBEsol": 74.56}, "standard_deviation_of_their_initial_state_shifts_in_PBEsol_eV": 0.25, "slope_of_the_layer's_initial_state_shifts_along_z_in_PBEsol_eV_per_nm": -0.36, "part of the line that is screening by the other layers, in the continuum model, eV": -0.05}, {"line": "O 1s", "layer": "amorphous Al₂O₃", "inner_atoms": 39, "of_which_a_hole_counts_in_the_mean": 3, "shift_eV": "the zero", "standard_deviation_of_their_initial_state_shifts_in_PBEsol_eV": 0.45, "slope_of_the_layer's_initial_state_shifts_along_z_in_PBEsol_eV_per_nm": -0.36, "part of the line that is screening by the other layers, in the continuum model, eV": -0.07}], "the_same_atoms_in_the_clean_stack": [{"atom": "Al170", "place": "1.2 Å into the amorphous Al₂O₃ from interface 2", "bonds_angstrom": {"O202": 1.736, "O233": 1.753, "O177": 1.753, "O204": 1.776}, "iao_charge": 1.3, "Al 2p shift, eV": {"HSE06": -0.15, "r²SCAN": -0.19, "PBEsol": -0.17}, "parts_of_PBEsol's_shift_eV": {"initial_state": -0.01, "final_state": -0.16}}, {"atom": "Hf30", "place": "0.8 Å into the amorphous HfO₂ from interface 2", "bonds_angstrom": {"O62": 1.967, "O187": 1.979, "O109": 2.018, "O177": 2.041, "O102": 2.127}, "iao_charge": 1.62, "Hf 4f shift, eV": {"HSE06": 0.06, "r²SCAN": 0.03, "PBEsol": 0.04}, "parts_of_PBEsol's_shift_eV": {"initial_state": -0.16, "final_state": 0.2}}, {"atom": "O61", "place": "1.6 Å into the amorphous HfO₂ from interface 2", "bonds_angstrom": {"Al121": 1.798, "Hf20": 2.009, "Hf11": 2.288}, "bond_angles_degrees": [97, 107, 129], "iao_charge": -0.8, "O 1s shift, eV": {"HSE06": 0.1, "r²SCAN": 0.11, "PBEsol": 0.09}, "parts_of_PBEsol's_shift_eV": {"initial_state": -0.14, "final_state": 0.23}}, {"atom": "O109", "place": "1.5 Å into the amorphous HfO₂ from interface 2", "bonds_angstrom": {"Hf30": 2.018, "Hf18": 2.14, "Hf7": 2.247}, "bond_angles_degrees": [89, 102, 140], "iao_charge": -0.8, "O 1s shift, eV": {"HSE06": -0.12, "r²SCAN": -0.15, "PBEsol": -0.16}, "parts_of_PBEsol's_shift_eV": {"initial_state": -0.21, "final_state": 0.05}}], "with_the_defect": [{"charge": "+2", "net_spin_moment_mu_B": 0, "Fermi levels at which our DFT code's HSE06 has it lowest of the charges that stayed at the defect, in eV over the valence edge of amorphous HfO₂ where that layer comes nearest, in a gap of 5.55 eV": [0.0, 3.77], "place": "1.0 Å into the amorphous Al₂O₃ from interface 2", "new_bonds_angstrom": {"Hf11–O57": 2.3, "Hf30–O61": 2.28, "Hf30–O229": 2.79, "Hf37–O219": 2.28, "O109–Al170": 1.77, "O115–Al126": 2.21}, "broken_bonds_angstrom": {"Hf6–O92": 2.97, "Hf7–O109": 3.44, "Hf11–O61": 3.21, "Hf11–O113": 3.47}, "atoms_with_a_hole": [{"atom": "Al170", "which": "1.6 Å from the defect's centre", "place": "0.9 Å into the amorphous Al₂O₃ from interface 2", "bonds_angstrom": {"O202": 1.754, "O109": 1.775, "O233": 1.793, "O204": 1.805}, "iao_charge": 1.3, "Al 2p shift, eV": {"HSE06": 0.7, "r²SCAN": 0.64, "PBEsol": 0.61}, "parts_of_PBEsol's_shift_eV": {"initial_state": 0.79, "final_state": -0.18}, "change_eV": {"HSE06": 0.85, "r²SCAN": 0.83, "PBEsol": 0.79}, "parts_of_PBEsol's_change_eV": {"initial_state": 0.8, "final_state": -0.01}}, {"atom": "Hf30", "which": "2.5 Å from the defect's centre", "place": "1.1 Å into the amorphous HfO₂ from interface 2", "bonds_angstrom": {"O187": 1.93, "O62": 1.961, "O102": 2.024, "O109": 2.052, "O61": 2.276, "O229": 2.792}, "iao_charge": 1.6, "Hf 4f shift, eV": {"HSE06": 0.57, "r²SCAN": 0.53, "PBEsol": 0.5}, "parts_of_PBEsol's_shift_eV": {"initial_state": 0.32, "final_state": 0.18}, "change_eV": {"HSE06": 0.51, "r²SCAN": 0.5, "PBEsol": 0.46}, "parts_of_PBEsol's_change_eV": {"initial_state": 0.48, "final_state": -0.02}}, {"atom": "O61", "which": "4.4 Å from the defect's centre", "place": "1.4 Å into the amorphous HfO₂ from interface 2", "bonds_angstrom": {"Al121": 1.804, "Hf20": 1.997, "Hf30": 2.276}, "bond_angles_degrees": [113, 118, 121], "iao_charge": -0.81, "O 1s shift, eV": {"HSE06": 0.62, "r²SCAN": 0.61, "PBEsol": 0.56}, "parts_of_PBEsol's_shift_eV": {"initial_state": 0.28, "final_state": 0.28}, "change_eV": {"HSE06": 0.52, "r²SCAN": 0.5, "PBEsol": 0.47}, "parts_of_PBEsol's_change_eV": {"initial_state": 0.42, "final_state": 0.05}}, {"atom": "O109", "which": "1.6 Å from the defect's centre", "place": "0.5 Å into the amorphous HfO₂ from interface 2", "bonds_angstrom": {"Al170": 1.775, "Hf30": 2.052, "Hf18": 2.569}, "bond_angles_degrees": [85, 134, 141], "iao_charge": -0.87, "O 1s shift, eV": {"HSE06": 0.7, "r²SCAN": 0.7, "PBEsol": 0.6}, "parts_of_PBEsol's_shift_eV": {"initial_state": 0.33, "final_state": 0.27}, "change_eV": {"HSE06": 0.82, "r²SCAN": 0.84, "PBEsol": 0.76}, "parts_of_PBEsol's_change_eV": {"initial_state": 0.54, "final_state": 0.22}}], "near_atoms_angstrom": {"Al170": [1.08, -1.21, 0.12], "O109": [0.21, -0.56, 1.53], "O233": [1.02, -0.92, -1.65], "Al142": [-0.21, 0.25, -2.14], "O65": [-0.48, 1.86, -1.43], "O187": [-1.72, 1.6, 0.89], "Hf30": [-0.28, 1.33, 2.14], "O204": [-0.03, -2.63, 0.03], "O62": [1.4, 2.04, 1.43], "O239": [-1.77, -0.58, -2.26], "O202": [2.76, -1.01, 0.59], "Al141": [-1.97, 2.43, -0.75], "Al143": [-3.19, -0.73, -1.07], "O230": [-3.34, -0.67, 0.71], "O225": [3.16, 1.43, -0.4], "Al167": [2.06, 2.88, -0.01], "O98": [0.71, 1.08, -3.37], "O61": [-0.62, 3.56, 2.44]}, "PBEsol's initial-state changes of the near atoms' lines, with no hole, eV": {"Al170 2p": 0.8, "O109 1s": 0.54, "O233 1s": 1.23, "Al142 2p": 0.71, "O65 1s": 1.03, "O187 1s": 0.66, "Hf30 4f": 0.48, "O204 1s": 0.2, "O62 1s": 0.08, "O239 1s": 0.61, "O202 1s": 0.4, "Al141 2p": 0.58, "Al143 2p": 0.3, "O230 1s": 0.3, "O225 1s": 0.11, "Al167 2p": -0.01, "O98 1s": 0.51}}, {"charge": "0", "net_spin_moment_mu_B": 0, "Fermi levels at which our DFT code's HSE06 has it lowest of the charges that stayed at the defect, in eV over the valence edge of amorphous HfO₂ where that layer comes nearest, in a gap of 5.55 eV": [3.79, 5.55], "place": "1.0 Å into the amorphous Al₂O₃ from interface 2", "new_bonds_angstrom": {"O109–Al170": 2.04}, "broken_bonds_angstrom": {"Hf7–O109": 2.93}, "atoms_with_a_hole": [{"atom": "Al170", "which": "1.5 Å from the defect's centre", "place": "1.0 Å into the amorphous Al₂O₃ from interface 2", "bonds_angstrom": {"O202": 1.806, "O204": 1.833, "O233": 1.85, "O109": 2.036}, "iao_charge": 0.9, "Al 2p shift, eV": {"HSE06": -0.95, "r²SCAN": -1.0, "PBEsol": -0.88}, "parts_of_PBEsol's_shift_eV": {"initial_state": -0.2, "final_state": -0.68}, "change_eV": {"HSE06": -0.79, "r²SCAN": -0.81, "PBEsol": -0.71}, "parts_of_PBEsol's_change_eV": {"initial_state": -0.19, "final_state": -0.52}, "size_check_eV": -0.03}, {"atom": "Hf30", "which": "2.0 Å from the defect's centre", "place": "0.7 Å into the amorphous HfO₂ from interface 2", "bonds_angstrom": {"O62": 1.944, "O187": 1.963, "O109": 2.006, "O102": 2.11}, "iao_charge": 1.46, "Hf 4f shift, eV": {"HSE06": -0.5, "r²SCAN": -0.5, "PBEsol": -0.4}, "parts_of_PBEsol's_shift_eV": {"initial_state": -0.29, "final_state": -0.11}, "change_eV": {"HSE06": -0.56, "r²SCAN": -0.54, "PBEsol": -0.44}, "parts_of_PBEsol's_change_eV": {"initial_state": -0.13, "final_state": -0.31}, "size_check_eV": 0.01}, {"atom": "O61", "which": "4.9 Å from the defect's centre", "place": "1.6 Å into the amorphous HfO₂ from interface 2", "bonds_angstrom": {"Al121": 1.803, "Hf20": 2.006, "Hf11": 2.274}, "bond_angles_degrees": [96, 108, 129], "iao_charge": -0.8, "O 1s shift, eV": {"HSE06": 0.06, "r²SCAN": 0.07, "PBEsol": 0.05}, "parts_of_PBEsol's_shift_eV": {"initial_state": -0.16, "final_state": 0.21}, "change_eV": {"HSE06": -0.04, "r²SCAN": -0.04, "PBEsol": -0.03}, "parts_of_PBEsol's_change_eV": {"initial_state": -0.02, "final_state": -0.01}, "size_check_eV": 0.01}, {"atom": "O109", "which": "2.3 Å from the defect's centre", "place": "1.0 Å into the amorphous HfO₂ from interface 2", "bonds_angstrom": {"Hf30": 2.006, "Al170": 2.036, "Hf18": 2.124}, "bond_angles_degrees": [90, 95, 141], "iao_charge": -0.81, "O 1s shift, eV": {"HSE06": -0.06, "r²SCAN": -0.05, "PBEsol": -0.06}, "parts_of_PBEsol's_shift_eV": {"initial_state": -0.05, "final_state": -0.01}, "change_eV": {"HSE06": 0.06, "r²SCAN": 0.09, "PBEsol": 0.1}, "parts_of_PBEsol's_change_eV": {"initial_state": 0.16, "final_state": -0.06}, "size_check_eV": 0.01}], "near_atoms_angstrom": {"Al170": [0.91, -1.17, 0.09], "Al142": [-0.18, 0.26, -1.68], "Hf30": [-0.3, 0.81, 1.75], "O109": [0.32, -1.07, 2.04], "O233": [0.97, -1.2, -1.76], "O65": [-0.6, 2.03, -1.39], "O187": [-1.86, 1.7, 0.95], "O204": [-0.12, -2.69, 0.12], "O62": [1.2, 2.04, 1.51], "O239": [-1.76, -0.57, -2.2], "O202": [2.64, -1.0, 0.56], "Al141": [-2.1, 2.49, -0.69], "O98": [0.64, 1.03, -3.14], "O225": [3.04, 1.45, -0.4], "Al143": [-3.19, -0.71, -1.07], "O230": [-3.3, -0.63, 0.71], "Al167": [1.91, 2.87, 0.03], "O61": [-1.01, 3.97, 2.61]}, "PBEsol's initial-state changes of the near atoms' lines, with no hole, eV": {"Al170 2p": -0.19, "Al142 2p": -0.19, "Hf30 4f": -0.13, "O109 1s": 0.16, "O233 1s": -0.32, "O65 1s": 0.05, "O187 1s": 0.01, "O204 1s": -0.38, "O62 1s": 0.08, "O239 1s": -0.12, "O202 1s": -0.2, "Al141 2p": -0.02, "O98 1s": -0.12, "O225 1s": -0.18, "Al143 2p": -0.09, "O230 1s": 0.02, "Al167 2p": -0.07}}], "agreement_of_the_functionals_on_the_changes": {"margin": 0.1, "all methods": {"on_each_atom's_sign": {"agree": 6, "disagree": 0, "too_close_to_tell": 2}, "on_each_pair's_order": {"agree": 25, "disagree": 0, "too_close_to_tell": 3}}, "r²SCAN against HSE06": {"on_each_atom's_sign": {"agree": 6, "disagree": 0, "too_close_to_tell": 2}, "on_each_pair's_order": {"agree": 25, "disagree": 0, "too_close_to_tell": 3}, "mean_difference": 0.0, "mean_absolute_difference_as_percent_of_the_mean_size": 3.4, "mean_absolute_difference_in_changes_between_atoms_as_percent_of_their_mean_size": 3.3}, "PBEsol against HSE06": {"on_each_atom's_sign": {"agree": 6, "disagree": 0, "too_close_to_tell": 2}, "on_each_pair's_order": {"agree": 25, "disagree": 0, "too_close_to_tell": 3}, "mean_difference": 0.00375, "mean_absolute_difference_as_percent_of_the_mean_size": 11.3, "mean_absolute_difference_in_changes_between_atoms_as_percent_of_their_mean_size": 11.2}}, "median minutes for one hole on 32 CPUs, with each functional starting from the last one's orbitals": {"PBEsol": 4.7, "r²SCAN": 4.5, "HSE06": 30.8}, "run_times": ["single points of the ground state in VASP, in PBEsol, then r²SCAN, then HSE06, 3 runs (249 to 250 atoms): 2,597 to 3,645 s each on 32 vCPUs (AMD EPYC, Intel Xeon).", "single points with a core hole in VASP, in PBEsol, then r²SCAN, then HSE06, 24 runs (249 to 250 atoms): 1,602 to 3,916 s each on 32 vCPUs (AMD EPYC, Intel Xeon)."]}